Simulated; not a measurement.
{"formula": "RbCu2SnF8", "space_group": "P-1", "property": "orbital make-up of the electronic states", "method": {"name": "r²SCAN+U (U = 3 eV on Cu), with Löwdin's projections of the states", "program": "our DFT code", "known_error": "In our tests on eleven compounds of Cr to Ni, VASP's U, which acts on other orbitals than our DFT code's, gave the d states 1 to 9 points more of the valence edge, in one made the lowest empty state another band's, and moved the d states' centre up by up to 0.4 eV and the anion's p down by up to 0.6 in the five where those were compared, while another choice of orbitals often changes a share by 10 to 60% of itself."}, "notes": ["Our DFT code projects the states on free atoms' orbitals, made orthogonal by Löwdin's method, and our own script averages over energy, so counts and shares are approximate.", "A shell's centre is the mean energy of the middle 80% of its filled states, over all its element's atoms, and its marks are the means around their 10% and 90% points. Its count includes its share of the bonds, so a formally empty shell has one too.", "What a shell has below the lowest energy that is counted, as in the 2s bands of N, O and F, is left out, so its count can be short.", "Energies are from the Fermi level, and states are counted down to −12 eV, or −17 for Rb 4p and Sn 5s. A shell may have gaps between its marks, so its centre is a mean and needn't be a level. Weight in a distant band can pull a mark far out, and the centre too.", "The U lowers the filled states of the shell that it acts on and raises the empty ones, so these figures depend on its size.", "Densities of states are of both spins, and are converged to about 5%, except beside narrow peaks and in dips. Those at the Fermi level are averaged over about 0.1 eV, so beside a steep edge they take in its tail.", "The empty d shell of Rb isn't projected on, though those of Ca, Sr and Ba are. So the other atoms' figures take in part of that weight, and can read up to about a fifth higher than they would beside one of those three.", "The rest of the states lies in shells that aren't named, such as most elements' outer s, or in no orbital, as between the atoms. Most metals' empty p shells aren't projected on, so their neighbours' counts and shares take in part of that weight.", "These states are calculated without spin–orbit coupling, which would split Rb 4p and Sn 5p.", "The remaining notes are on the crystal's structure and ground state.", "r²SCAN+U can choose the wrong magnetic order, or give one to a crystal that really has none."], "caution": "The crystal's structure or ground state is in some doubt; see the notes after the results.", "structure": {"cell": {"a": 4.981, "b": 5.319, "c": 7.749, "alpha": 72.9, "beta": 75.35, "gamma": 76.74}, "sites": [["Rb", "1a", 0, 0, 0], ["Cu", "2i", 0.4386, 0.4704, 0.2116], ["Sn", "1b", 0, 0, 0.5], ["F", "2i", 0.1562, 0.7462, 0.708], ["F", "2i", 0.2441, 0.7949, 0.3252], ["F", "2i", 0.284, 0.2322, 0.4504], ["F", "2i", 0.4166, 0.2884, 0.0204]], "relaxed_in": "r²SCAN+U (U = 3 eV on Cu)", "starting_structure": "a calculated one from the Alexandria database"}, "values": {"filled_shells": {"Rb 4p": {"electrons_per_atom": 6.0, "centre_eV": -10.5, "lower_mark_eV": -10.6, "upper_mark_eV": -10.1}, "Cu 3d": {"electrons_per_atom": 9.5, "centre_eV": -2.98, "lower_mark_eV": -5.6, "upper_mark_eV": -1.9}, "Sn 5s": {"electrons_per_atom": 0.5, "centre_eV": -9.92, "lower_mark_eV": -10.0, "upper_mark_eV": -7.9}, "Sn 5p": {"electrons_per_atom": 0.7, "centre_eV": -7.53, "lower_mark_eV": -8.1, "upper_mark_eV": -5.6}, "F 2p": {"electrons_per_atom": 5.7, "centre_eV": -5.74, "lower_mark_eV": -7.8, "upper_mark_eV": -3.9}}, "states_at_the_fermi_level_per_eV_per_atom": 0.28, "mean_states_per_eV_per_atom_in_ranges_from_the_fermi_level": {"−1.5 to 0 eV": 0.055, "−0.3 to 0 eV": 0.28, "0 to 0.3 eV": 0.28, "0 to 1.5 eV": 0.061}, "shares_at_the_fermi_level_percent": {"Cu 3d": 81, "F 2p": 14, "Sn 5s": 1, "the rest": 3}, "states_at_the_fermi_level_per_eV_per_atom_of_its_element": {"Cu 3d": 1.37, "Sn 5s": 0.026, "Sn 5p": 0.008, "F 2p": 0.06}}, "ground_state": {"method": "r²SCAN+U", "program": "our DFT code", "energy_above_hull_meV_per_atom": 103, "magnetic_order": "ferromagnetic", "kind_of_order_is_decided_in_this_method": false}, "notes_on_the_results": {"notes": ["Within 1.5 eV of the Fermi level the density of states, per eV and atom and averaged over about 0.1 eV, is highest (0.41) at −0.05 eV. It stays above half of that from −0.18 to +0.28 eV. Unaveraged, it is under 0.002, as in a gap or a very light band, from about −2.00 to −0.20 eV.", "The remaining notes are on the crystal's structure and ground state.", "The lowest calculated mixture of competing phases rests on the fitted energy of Cu, with which that metal's compounds are usually off by 0.1 eV for each of its atoms, and seldom by over 0.3. Alloys and other metal-rich compounds of Cu are left out in r²SCAN+U, and one of them might lower the mixture.", "The magnetic order is undecided, since the lowest states are too close to rank with confidence.", "The electrons with a U may settle in several states, and this is the lowest that a search found in this cell.", "The ground state's Fermi level lies about 0.2 eV above a gap of about 1.9 eV, with 1 electron between them for every 12 atoms, and about 0.2 eV below a gap of about 0.8 eV, with 1 hole between them for every 12 atoms.", "The crystal comes out as a metal with its U, which suits insulators: a U favours moments, and an order of charges or orbitals that would open a gap can be missed."]}, "run_times": {"this_property": ["Our DFT code, r²SCAN+U single point with density of states (12 atoms, 280 k-points, 1,638-point k-mesh for the density of states, spin-polarised): 2.5 min on 16 vCPUs (Intel Xeon)."]}}